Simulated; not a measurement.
{"formula": "Y4O4Se3", "space_group": "Amm2", "property": "infrared spectrum", "method": {"name": "r²SCAN, from the harmonic vibrations at Γ and the Born charges", "program": "dft", "known_error": "In our tests of r²SCAN on 200 measured infrared and Raman lines of 41 crystals, half of the frequencies were within 1.6% and nine in ten within 7%, soft ones worst, but no intensity was compared with a measurement."}, "notes": ["By symmetry, the optical modes are 3A2, seen in Raman spectra alone; and 10A1 + 10B1 + 7B2, seen in both Raman and infrared spectra.", "Only a few kinds of bond are examined in naming a mode's motion, so it may also stretch others.", "The lines are at their harmonic, transverse frequencies. Stability away from Γ wasn't calculated. Intensities are areas, averaged over directions and for a mole of the formula as it's written. A relative one has the largest as 100, and is null where symmetry forbids the line. Brackets give the direction of the field that is absorbed. Only the main shares of the kinetic energy are given.", "The remaining notes are on the crystal's structure and ground state.", "The gap in r²SCAN is typically 20 to 30% too narrow, by our tests."], "values": {"infrared_active_lines": 27, "strongest_line_cm-1": 362, "its_intensity_km_per_mol": 2412, "total_intensity_km_per_mol": 8403, "highest_polar_longitudinal_frequency_cm-1": 553, "lines": [{"frequency_cm-1": 54, "symmetry": "B1 (∥ a)", "relative_intensity": 7, "raman_active": true, "kinetic_energy": "Se 65%, Y 29%"}, {"frequency_cm-1": 60, "symmetry": "B2 (∥ b)", "relative_intensity": 1, "raman_active": true, "kinetic_energy": "Se 94%"}, {"frequency_cm-1": 101, "symmetry": "A1 (∥ c)", "relative_intensity": 0, "raman_active": true, "kinetic_energy": "Se 54%, Y 39%"}, {"frequency_cm-1": 107, "symmetry": "B1 (∥ a)", "relative_intensity": 0, "raman_active": true, "kinetic_energy": "Y 63%, Se 31%"}, {"frequency_cm-1": 108, "symmetry": "B2 (∥ b)", "relative_intensity": 12, "raman_active": true, "kinetic_energy": "Se 63%, Y 33%"}, {"frequency_cm-1": 111, "symmetry": "A2", "relative_intensity": null, "raman_active": true, "kinetic_energy": "Se 73%, Y 26%"}, {"frequency_cm-1": 136, "symmetry": "B1 (∥ a)", "relative_intensity": 14, "raman_active": true, "kinetic_energy": "Se 77%, Y 23%"}, {"frequency_cm-1": 140, "symmetry": "A1 (∥ c)", "relative_intensity": 8, "raman_active": true, "kinetic_energy": "Se 57%, Y 42%"}, {"frequency_cm-1": 146, "symmetry": "B2 (∥ b)", "relative_intensity": 0, "raman_active": true, "kinetic_energy": "Y 91%"}, {"frequency_cm-1": 151, "symmetry": "A2", "relative_intensity": null, "raman_active": true, "kinetic_energy": "Y 71%, Se 27%"}, {"frequency_cm-1": 156, "symmetry": "B1 (∥ a)", "relative_intensity": 2, "raman_active": true, "kinetic_energy": "Se 79%, Y 20%"}, {"frequency_cm-1": 159, "symmetry": "A1 (∥ c)", "relative_intensity": 8, "raman_active": true, "kinetic_energy": "Se 50%, Y 49%"}, {"frequency_cm-1": 169, "symmetry": "B2 (∥ b)", "relative_intensity": 0, "raman_active": true, "kinetic_energy": "Y 98%"}, {"frequency_cm-1": 174, "symmetry": "B1 (∥ a)", "relative_intensity": 0, "raman_active": true, "kinetic_energy": "Y 92%"}, {"frequency_cm-1": 228, "symmetry": "A1 (∥ c)", "relative_intensity": 0, "raman_active": true, "kinetic_energy": "Se 67%, Y 32%"}, {"frequency_cm-1": 231, "symmetry": "A1 (∥ c)", "relative_intensity": 0, "raman_active": true, "kinetic_energy": "Y 65%, Se 31%"}, {"frequency_cm-1": 231, "symmetry": "B1 (∥ a)", "relative_intensity": 2, "raman_active": true, "kinetic_energy": "Y 91%"}, {"frequency_cm-1": 247, "symmetry": "A1 (∥ c)", "relative_intensity": 0, "raman_active": true, "kinetic_energy": "Y 99%"}, {"frequency_cm-1": 331, "symmetry": "B1 (∥ a)", "relative_intensity": 80, "raman_active": true, "kinetic_energy": "O 84%, Y 16%", "motion": "stretches Y–O"}, {"frequency_cm-1": 349, "symmetry": "A1 (∥ c)", "relative_intensity": 0, "raman_active": true, "kinetic_energy": "O 97%", "motion": "stretches Y–O"}, {"frequency_cm-1": 362, "symmetry": "B2 (∥ b)", "relative_intensity": 100, "raman_active": true, "kinetic_energy": "O 88%", "motion": "stretches Y–O"}, {"frequency_cm-1": 367, "symmetry": "B1 (∥ a)", "relative_intensity": 22, "raman_active": true, "kinetic_energy": "O 93%", "motion": "stretches Y–O"}, {"frequency_cm-1": 369, "symmetry": "A1 (∥ c)", "relative_intensity": 4, "raman_active": true, "kinetic_energy": "O 93%", "motion": "stretches Y–O"}, {"frequency_cm-1": 424, "symmetry": "A2", "relative_intensity": null, "raman_active": true, "kinetic_energy": "O 97%", "motion": "stretches Y–O"}, {"frequency_cm-1": 431, "symmetry": "B2 (∥ b)", "relative_intensity": 8, "raman_active": true, "kinetic_energy": "O 97%", "motion": "stretches Y–O"}, {"frequency_cm-1": 447, "symmetry": "A1 (∥ c)", "relative_intensity": 73, "raman_active": true, "kinetic_energy": "O 90%", "motion": "stretches Y–O"}, {"frequency_cm-1": 484, "symmetry": "B1 (∥ a)", "relative_intensity": 0, "raman_active": true, "kinetic_energy": "O 98%", "motion": "stretches Y–O"}, {"frequency_cm-1": 501, "symmetry": "B1 (∥ a)", "relative_intensity": 0, "raman_active": true, "kinetic_energy": "O 96%", "motion": "stretches Y–O"}, {"frequency_cm-1": 508, "symmetry": "B2 (∥ b)", "relative_intensity": 4, "raman_active": true, "kinetic_energy": "O 98%", "motion": "stretches Y–O"}, {"frequency_cm-1": 527, "symmetry": "A1 (∥ c)", "relative_intensity": 0, "raman_active": true, "kinetic_energy": "O 95%", "motion": "stretches Y–O"}]}, "structure": {"cell": {"a": 8.306, "b": 3.843, "c": 12.414}, "sites": [["Y", "2a", 0, 0, 0], ["Y", "2b", 0.5, 0, 0.016], ["Y", "4c", 0.2378, 0, 0.676], ["O", "2a", 0, 0, 0.5861], ["O", "2b", 0.5, 0, 0.6126], ["O", "4c", 0.2451, 0, 0.0816], ["Se", "2a", 0, 0, 0.3105], ["Se", "4c", 0.3521, 0, 0.3504]], "relaxed_in": "r²SCAN", "starting_structure": "a calculated one from the Alexandria database"}, "ground_state": {"method": "r²SCAN", "program": "dft", "energy_above_hull_meV_per_atom": 1, "magnetic_order": "none"}, "notes_on_the_results": {"notes": ["The Born charges, as means over directions and each element's atoms, are 3.97 for Y, −2.74 for O and −1.64 for Se. A line's dipole needn't follow from the mean Born charges, since their principal values run from −6.18 to 1.09 for Se."]}, "run_times": {"this_property": ["r²SCAN DFPT Γ-point phonons, permittivity and Born charges with their ground state (11 atoms, 96 k-points, 768-point k-mesh for the density and further k-points of its own for the field's response): 6.4 min on 16 vCPUs (Intel Xeon)."]}}